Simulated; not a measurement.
{"formula": "Pa3As4", "space_group": "I-43d", "property": "a calculation that gave no result", "of": {"calculation": "the Raman spectrum"}, "method": {"name": "the Raman spectrum, for the crystal as relaxed in r²SCAN", "program": "dft"}, "notes": ["The remaining notes are on the crystal's structure and ground state.", "Few compounds of Pa have been made, so a missing competing phase is likelier than usual.", "A partly filled 5f shell has several states in r²SCAN, and a calculation can end in one that is up to 0.1 eV per atom above the lowest, with another gap and another ranking of the magnetic orders. In our tests, r²SCAN's volumes for metals with moments on uranium, plutonium or americium ran from 6% too small to 15% too large.", "The ground state's moments on protactinium are the spins alone, without the orbital moments that spin–orbit coupling brings. The real moments on protactinium, and their order, may be quite different, and in many such metals they vanish.", "DFT can miss strong correlation in the 5f bands of protactinium, so the real states at the Fermi level may be quite different.", "r²SCAN can give a metal moments that are too large, or that the real one lacks, and can choose the wrong order."], "caution": "The crystal's structure or ground state is in some doubt; see the notes after the results.", "structure": {"cell": {"a": 8.6}, "sites": [["Pa", "12a", 0.375, 0, 0.25], ["As", "16c", 0.0782, 0.0782, 0.0782]], "relaxed_in": "r²SCAN", "starting_structure": "a calculated one from the Materials Project"}, "ground_state": {"method": "r²SCAN", "program": "dft", "energy_above_hull_meV_per_atom": 0, "magnetic_order": "ferromagnetic"}, "notes_on_the_results": {"notes": ["The electrons changed their state as the atoms were moved, so the forces give no frequencies.", "The remaining notes are on the crystal's structure and ground state.", "Spin–orbit coupling takes the ground state's density of states at the Fermi level from 1.31 to 1.59 per eV per atom. So large a change may come from a sharp peak, and is then unreliable."]}, "run_times": {"this_calculation": ["r²SCAN finite-difference Γ-point phonons with their ground state, stopped by an error (14 atoms, 7×7×7 k-mesh, spin-polarised): 87 min on 16 vCPUs (Intel Xeon)."]}}